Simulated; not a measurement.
{"formula": "BaCu2V2O8", "space_group": "I-42d", "property": "electronic permittivity and Born charges", "method": {"name": "HSE06 perturbation theory, with the ions held, on the structure from r²SCAN, in its magnetic order and averaged over that order's domains", "program": "dft", "known_error": "In our tests of HSE06 on 15 magnetic insulators, beside four in which it gave no value or didn't finish, the electronic permittivity was typically 6% from the measured one, and no crystal's mean error was much over 10%, except in two compounds of Eu, whose values were 20 and 51% too high."}, "notes": ["The indices and the reflectance, at normal incidence, hold well below the gap and above the vibrations, and the polarisability is by Clausius and Mossotti's relation. A single permittivity is a mean over directions, and the single index and the reflectance follow from the mean electronic permittivity. The principal indices are listed lowest first, and the birefringence is their spread.", "Tensors have x along a and y in the plane of a and b, and a Born tensor is that of the atom at its site's listed position, with a row for each direction of the field. An element's sites are numbered in the structure's order.", "The structure's stability wasn't tested in HSE06.", "The remaining notes are on the crystal's structure and ground state.", "r²SCAN can choose the wrong magnetic order, or give one to a crystal that really has none."], "caution": "Some of these results are doubtful; see the notes after them.", "structure": {"cell": {"a": 12.83, "c": 8.095}, "sites": [["Ba", "4a", 0, 0, 0], ["Ba", "4b", 0, 0, 0.5], ["Cu", "16e", 0.1575, 0.176, 0.2568], ["V", "8d", 0.4481, 0.25, 0.125], ["V", "8d", 0.9016, 0.25, 0.125], ["O", "16e", 0.021, 0.663, 0.0321], ["O", "16e", 0.0244, 0.6594, 0.5245], ["O", "16e", 0.1285, 0.1832, 0.4887], ["O", "16e", 0.1728, 0.6768, 0.269]], "relaxed_in": "r²SCAN", "starting_structure": "a measured one from the Crystallography Open Database"}, "values": {"electronic_permittivity": 4.17, "refractive_index": 2.04, "principal_refractive_indices": [2.038, 2.038, 2.049], "birefringence": 0.012, "reflectance_below_the_gap": 0.117, "electronic_polarisability_Å3_per_formula_unit": 20.4, "electronic_permittivity_tensor": [[4.15, 0, 0], [0, 4.15, 0], [0, 0, 4.2]], "born_charges_e": [{"site": "Ba1", "mean": 2.99, "tensor": [[3.16, -0.06, 0], [0.06, 3.16, 0], [0, 0, 2.65]]}, {"site": "Ba2", "mean": 2.91, "tensor": [[3.14, -0.27, 0], [0.27, 3.14, 0], [0, 0, 2.46]]}, {"site": "Cu", "mean": 2.39, "tensor": [[2.06, -0.04, -0.62], [-0.12, 2.46, 0.26], [-0.16, -0.04, 2.65]]}, {"site": "V1", "mean": 4.13, "tensor": [[4.39, 0, 0], [0, 4.03, 0.13], [0, -0.55, 3.97]]}, {"site": "V2", "mean": 3.99, "tensor": [[3.91, 0, 0], [0, 4.14, -0.18], [0, 0.43, 3.93]]}, {"site": "O1", "mean": -1.89, "tensor": [[-2.04, -1.1, -0.61], [-1.03, -2.2, -0.55], [-0.71, -0.61, -1.41]]}, {"site": "O2", "mean": -2.01, "tensor": [[-2.39, 1.08, 0.79], [1.08, -2.19, -0.62], [0.65, -0.62, -1.44]]}, {"site": "O3", "mean": -1.98, "tensor": [[-1.95, 0.75, 1.4], [0.53, -1.53, -0.82], [1.16, -0.94, -2.46]]}, {"site": "O4", "mean": -2.05, "tensor": [[-2.08, 0.76, -1.06], [0.66, -1.52, 0.68], [-0.95, 0.99, -2.56]]}]}, "ground_state": {"method": "r²SCAN", "program": "dft", "energy_above_hull_meV_per_atom": 1, "magnetic_order": "antiferromagnetic"}, "notes_on_the_results": {"notes": ["Where the gap without exact exchange is narrow or closed, as it is here, HSE06's electronic permittivity can be far off.", "The remaining notes are on the crystal's structure and ground state.", "Without a U, the gap in r²SCAN of a compound with moments on an open d shell can be several times too narrow."]}, "run_times": {"this_property": ["HSE06 single point (52 atoms, 3×3×3 k-mesh, spin-polarised): 12 min on 16 vCPUs (Intel Xeon).", "HSE06 DFPT permittivity and Born charges with their ground state (52 atoms, 3×3×3 k-mesh, further k-points of its own for the field's response, spin-polarised): 1.9 h on 32 vCPUs (Intel Xeon).", "Together these used 63 vCPU-hours."]}}